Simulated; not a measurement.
{"formula": "Na3LiPu2Te6", "space_group": "C2/m", "property": "electric field gradients and quadrupole couplings", "method": {"name": "r²SCAN+rVV10", "program": "dft", "known_error": "In our tests on 74 crystals, none a known magnet or with a U, 83 quadrupole couplings lay typically 10% from the measured ones, but small ones can be far off, and in four salts with nearly degenerate d orbitals Fe's Mössbauer splittings were mostly 1.6 to 3 times too large."}, "notes": ["The gradients are for atoms at rest. Vzz is the tensor's principal value of largest size. A coupling is the size of eQVzz/h, for the isotope's tabulated quadrupole moment Q (Stone, IAEA, INDC(NDS)-0833, 2021). A site's number counts its element's sites in the structure's order.", "Spin–orbit coupling is left out, which can move the gradients at and beside Pu and Te. In our tests it moved some heavy elements' by next to nothing, and Bi's in Bi₂Se₃ by over half.", "The gradients are those of the magnetic state, whose order, uneven filling of the orbitals or slight distortion can give a site a gradient or an asymmetry that the structure's symmetry forbids. Where it makes a site's atoms differ, the largest is given. An NQR line leaves out the hyperfine field of that order, which would split it.", "The remaining notes are on the crystal's structure and ground state.", "A partly filled 5f shell has several states in r²SCAN, and a calculation can end in one that is up to 0.1 eV per atom above the lowest, with another gap and another ranking of the magnetic orders.", "The ground state's band edges weren't searched for again with spin–orbit coupling, so its gap with that may be too wide. The ground state's two gaps alone don't show whether spin–orbit coupling has inverted the bands.", "With spin–orbit coupling a gap in r²SCAN+rVV10 is usually too narrow, unless the bands are inverted, so it needn't be nearer the real one than the gap without.", "r²SCAN+rVV10 can choose the wrong magnetic order, or give one to a crystal that really has none."], "caution": "Some of these results are doubtful; see the notes after them.", "structure": {"cell": {"a": 7.732, "b": 13.096, "c": 7.718, "beta": 108.51}, "sites": [["Na", "2a", 0, 0, 0], ["Na", "4g", 0, 0.3348, 0], ["Li", "2d", 0, 0.5, 0.5], ["Pu", "4h", 0, 0.1666, 0.5], ["Te", "4i", 0.2416, 0, 0.7334], ["Te", "8j", 0.2468, 0.3308, 0.7321]], "relaxed_in": "r²SCAN+rVV10", "starting_structure": "a calculated one from the Alexandria database"}, "values": {"sites": {"Na1": {"Vzz_1e21_V_per_m2": -0.34, "asymmetry": 0.14, "Vzz_axis": "towards a neighbouring Te", "isotope": "23Na", "quadrupole_coupling_size_MHz": 0.86, "highest_NQR_line_MHz": 0.431}, "Na2": {"Vzz_1e21_V_per_m2": -0.166, "asymmetry": 0.99, "isotope": "23Na", "quadrupole_coupling_size_MHz": 0.417, "highest_NQR_line_MHz": 0.24}, "Li": {"Vzz_1e21_V_per_m2": 0.008, "asymmetry": 0.28, "isotope": "7Li", "quadrupole_coupling_size_MHz": 0.008, "highest_NQR_line_MHz": 0.004}, "Pu": {"Vzz_1e21_V_per_m2": null}, "Te1": {"Vzz_1e21_V_per_m2": 4.35, "asymmetry": 0.42}, "Te2": {"Vzz_1e21_V_per_m2": -3.55, "asymmetry": 0.33}}}, "ground_state": {"method": "r²SCAN+rVV10", "program": "dft", "energy_above_hull_meV_per_atom": 59, "magnetic_order": "antiferromagnetic"}, "notes_on_the_results": {"notes": ["In 10²¹ V/m², Vzz comes out as −16.0 (asymmetry 0.13) at Pu. That isn't given as a value, since the f shell may be partly filled, and this calculation can't be relied on for which of its orbitals are filled.", "Where the asymmetry is near 1, Vzz's sign and axis say little.", "The remaining notes are on the crystal's structure and ground state.", "The ground state's moments on plutonium are the spins alone, without the orbital moments that spin–orbit coupling brings. The real moments on plutonium, and their order, may be quite different, or they may vanish.", "In r²SCAN+rVV10, a gap as narrow as this crystal's is often half the real one, or less."]}, "run_times": {"this_property": ["r²SCAN+rVV10 single point with electric field gradients (24 atoms, 72 k-points, spin-polarised): 2.5 min on 16 vCPUs (Intel Xeon)."]}}